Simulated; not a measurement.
{"formula": "Cu2GaBS4", "space_group": "I-4", "property": "shifts of the vibrations at Γ with pressure", "method": {"name": "harmonic modes at Γ, from force constants by perturbation theory in r²SCAN, in cells with 2% less and more volume, with the shape and atoms relaxed", "program": "The DFT code, with our own scripts for the modes and their slopes", "known_error": "In our tests on 14 insulators without moments, half of 62 measured slopes, all under 10 cm⁻¹ per GPa, were met within 0.4, and nine in ten within 1.1."}, "notes": ["A Grüneisen parameter is −d ln ν/d ln V, and a slope is that times the frequency over the bulk modulus, both at zero pressure and 0 K.", "In our tests, two codes' Grüneisen parameters differed by up to 0.15 for lines above 170 cm⁻¹, and mostly by up to 0.4 for those from 90 to 150, and none under 90 was compared. For a line near 90 cm⁻¹ that pressure softens fast, they were −5.9 and −4.4.", "Polar modes are taken at their transverse frequencies.", "The remaining notes are on the crystal's structure and ground state.", "r²SCAN puts Cu's and Ag's filled d levels too high, so such a compound's gap is typically 0.6 to 1.1 eV too narrow, and can close."], "values": {"highest_mode_slope_cm-1_per_GPa": 8.1, "highest_mode_gruneisen_parameter": 1.37, "least_gruneisen_parameter_of_modes_from_50_cm-1": 0.5, "modes": [{"frequency_cm-1": 89, "symmetry": "E", "allowed_in": "Raman and infrared", "gruneisen_parameter": 0.5, "slope_cm-1_per_GPa": 0.5, "kinetic_energy_and_motion": "Cu 76%, S 15%"}, {"frequency_cm-1": 115, "symmetry": "B", "allowed_in": "Raman and infrared", "gruneisen_parameter": 1.9, "slope_cm-1_per_GPa": 2.2, "kinetic_energy_and_motion": "Cu 93%"}, {"frequency_cm-1": 124, "symmetry": "B", "allowed_in": "Raman and infrared", "gruneisen_parameter": 1.2, "slope_cm-1_per_GPa": 1.5, "kinetic_energy_and_motion": "Cu 46%, Ga 42%"}, {"frequency_cm-1": 147, "symmetry": "E", "allowed_in": "Raman and infrared", "gruneisen_parameter": 1.5, "slope_cm-1_per_GPa": 2.2, "kinetic_energy_and_motion": "Cu 53%, Ga 36%"}, {"frequency_cm-1": 221, "symmetry": "E", "allowed_in": "Raman and infrared", "gruneisen_parameter": 1.97, "slope_cm-1_per_GPa": 4.3, "kinetic_energy_and_motion": "S 56%, Cu 22%, Ga 16%; stretches Cu–S"}, {"frequency_cm-1": 258, "symmetry": "B", "allowed_in": "Raman and infrared", "gruneisen_parameter": 1.91, "slope_cm-1_per_GPa": 4.9, "kinetic_energy_and_motion": "S 54%, Ga 24%, Cu 19%; stretches Cu–S"}, {"frequency_cm-1": 302, "symmetry": "E", "allowed_in": "Raman and infrared", "gruneisen_parameter": 1.78, "slope_cm-1_per_GPa": 5.3, "kinetic_energy_and_motion": "S 83%; turns BS₄ groups"}, {"frequency_cm-1": 323, "symmetry": "A", "allowed_in": "Raman", "gruneisen_parameter": 1.45, "slope_cm-1_per_GPa": 4.6, "kinetic_energy_and_motion": "S 100%; stretches Cu–S"}, {"frequency_cm-1": 331, "symmetry": "B", "allowed_in": "Raman and infrared", "gruneisen_parameter": 0.97, "slope_cm-1_per_GPa": 3.2, "kinetic_energy_and_motion": "S 93%; bends BS₄ groups"}, {"frequency_cm-1": 338, "symmetry": "A", "allowed_in": "Raman", "gruneisen_parameter": 1.36, "slope_cm-1_per_GPa": 4.5, "kinetic_energy_and_motion": "S 100%"}, {"frequency_cm-1": 378, "symmetry": "E", "allowed_in": "Raman and infrared", "gruneisen_parameter": 1.26, "slope_cm-1_per_GPa": 4.7, "kinetic_energy_and_motion": "S 85%; bends BS₄ groups"}, {"frequency_cm-1": 402, "symmetry": "B", "allowed_in": "Raman and infrared", "gruneisen_parameter": 1.4, "slope_cm-1_per_GPa": 5.6, "kinetic_energy_and_motion": "S 87%; bends BS₄ groups"}, {"frequency_cm-1": 403, "symmetry": "A", "allowed_in": "Raman", "gruneisen_parameter": 1.23, "slope_cm-1_per_GPa": 4.9, "kinetic_energy_and_motion": "S 100%; stretches B–S symmetrically"}, {"frequency_cm-1": 594, "symmetry": "B", "allowed_in": "Raman and infrared", "gruneisen_parameter": 1.41, "slope_cm-1_per_GPa": 8.2, "kinetic_energy_and_motion": "B 87%; stretches B–S antisymmetrically"}, {"frequency_cm-1": 599, "symmetry": "E", "allowed_in": "Raman and infrared", "gruneisen_parameter": 1.37, "slope_cm-1_per_GPa": 8.1, "kinetic_energy_and_motion": "B 87%; stretches B–S antisymmetrically"}], "bulk_modulus_GPa": 101, "percent_change_of_axes_for_1_percent_of_volume": {"a": 0.35, "c": 0.29}}, "structure": {"cell": {"a": 5.138, "c": 9.851}, "sites": [["Cu", "2a", 0, 0, 0], ["Cu", "2c", 0, 0.5, 0.25], ["Ga", "2b", 0, 0, 0.5], ["B", "2d", 0, 0.5, 0.75], ["S", "8g", 0.2185, 0.2778, 0.8627]], "relaxed_in": "r²SCAN", "starting_structure": "a calculated one from the Open Quantum Materials Database"}, "ground_state": {"method": "r²SCAN", "program": "dft", "energy_above_hull_meV_per_atom": 9, "magnetic_order": "none"}, "notes_on_the_results": {"notes": ["A separate calculation of its harmonic spectrum, by frozen waves, found no imaginary mode at its own wavevectors."]}, "run_times": {"this_property": ["r²SCAN relaxation in a fixed cell, 3 runs (8 atoms, 300 k-points): from 13 s (2 steps) to 24 s (3 steps) on 4 vCPUs, summing to 61 s.", "r²SCAN relaxation in a fixed cell, 2 runs (8 atoms, 300 k-points): 5 s (1 step) and 7 s (2 steps) on 16 vCPUs (AMD EPYC).", "r²SCAN DFPT Γ-point phonons with their ground state, 3 runs (8 atoms, 128 k-points): 17 to 21 s each on 16 vCPUs (AMD EPYC), summing to 56 s.", "Together these used 22 vCPU-minutes."]}}